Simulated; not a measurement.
{"material": "amorphous C₉₁H₉ at 2.771 g/cm³", "family": "covalent amorphous films", "design": {"base": "C", "second": "H", "second_percent": 9, "third": null, "third_percent": 0, "fourth": null, "fourth_percent": 0, "packing": 84}, "nominal_atomic_percent": {"C": 91.0, "H": 9.0}, "method": "One cell of this glass, which learned potentials quenched from the melt and DFT then relaxed. One cell's values scatter about the glass's. Springs hindered gas molecules from forming while it was hot, and where there is Si they also hinder any O from bonding to C or H. The density is an input. So fast a quench leaves far more dangling bonds than a real film has, and the composition may really crystallise or unmix. VASP then calculated the cells in r²SCAN+rVV10 at one k-point, without spin. A cell counts as relaxed if no force is over 0.15 eV/Å. A learned potential proposes how the ions follow a strain or a field, and directions in which it slides are pinned. That can leave one cell's modulus a fifth too high. The moduli are Voigt's averages, an upper bound. Neighbours are counted within 0.4 Å of the sum of their covalent radii but not across four-membered rings, and their means are over the atoms other than hydrogen. The mean bond length averages each kind of bond's median, and leaves out bonds to hydrogen. The formation energy is from the elements' crystals and molecules, whose runs had their own cutoff and k-meshes, with no correction. The electrons' responses are plain r²SCAN's. The spectrum is of independent electrons on a finer mesh, with the empty bands raised by HSE06's shift. The index is at 633 nm, from ε∞ in a finite field, with that spectrum's dispersion. A defect's absorption can pull a cell's index below √ε∞.", "check_against_measurements": {"summary": "Against measurements on deposited films, at their measured densities, this method's mean error, and its root-mean-square error in a change, were: Young's modulus 15% high and 31% (9 cases, and 4 with no value); index 31% high and 76% (10 cases, and 7 with no value); dielectric constant κ 4% low and 23% (13 cases, and 1 with no value). Over amorphous materials of all sorts, they were 1% high and 2% for 50 bond lengths, and 1% high and 13% for 53 coordination numbers. The index did no better than predicting no change. No formation energy or thermal conductivity was compared.", "properties": {"Young's modulus": {"bar": "missed, with an error in a change of 31%, against a bar of 22% and 143% for predicting no change", "least_change_taken_as_resolved": "37%"}, "dielectric constant κ": {"bar": "missed, with an error in a change of 23%, against a bar of 15% and 40% for predicting no change", "least_change_taken_as_resolved": "27%"}, "mean bond length": {"bar": "missed, with an error in a change of 2.7% among films, against a bar of 2% and 22% for predicting no change", "least_change_taken_as_resolved": "4%"}, "mean coordination number": {"bar": "missed, with an error in a change of 13% (15% among films), against a bar of 10% and 69% for predicting no change", "least_change_taken_as_resolved": "17%"}}, "failed": {"refractive index": "an error in a change of 76%, against a bar of 3.5% and 18% for predicting no change"}}, "atoms_in_the_cell": {"C": 99, "H": 10}, "density_g_per_cm3": 2.771, "youngs_modulus_gpa": 508.99, "mean_coordination": 3.495, "mean_bond_length_angstrom": 1.497, "formation_energy_ev_per_atom": 0.516, "pressure_gpa": 8.057, "bulk_modulus_gpa": 292.766, "shear_modulus_gpa": 210.285, "hse06_gap_between_levels_at_gamma_ev": 0.609, "failures": ["It gave no response to a field. Its gap in r²SCAN is under 0.25 eV, which is too narrow for a finite field."], "structure_from_the_learned_potential": {"cubic_cell_side_angstrom": 8.957, "positions_angstrom": {"C": [[4.991, 0.251, 3.982], [0.499, 6.902, 4.502], [8.418, 4.189, 5.141], [1.836, 1.165, 5.03], [6.767, 8.129, 8.444], [1.881, 1.506, 7.469], [1.29, 2.419, 8.536], [8.29, 7.297, 5.307], [0.943, 4.387, 1.718], [3.876, 2.437, 6.031], [8.581, 0.141, 3.721], [4.526, 4.884, 1.268], [4.636, 4.707, 5.366], [5.517, 7.713, 0.21], [7.073, 6.35, 1.651], [0.54, 4.886, 0.182], [5.831, 3.74, 4.689], [1.845, 3.951, 4.492], [7.699, 3.976, 7.531], [2.133, 6.671, 2.877], [3.607, 7.461, 4.666], [7.004, 7.274, 7.406], [3.831, 5.264, 4.161], [5.831, 6.464, 7.071], [3.413, 3.919, 0.985], [6.364, 5.952, 4.519], [7.592, 0.792, 1.333], [3.897, 3.982, 7.646], [0.583, 4.26, 4.224], [6.933, 5.209, 0.582], [3.69, 3.886, 6.228], [8.697, 3.936, 6.459], [4.954, 7.087, 2.74], [0.951, 0.321, 5.693], [2.442, 4.515, 1.963], [8.1, 3.06, 2.275], [5.301, 3.765, 8.171], [2.991, 1.782, 2.878], [0.353, 3.088, 1.643], [2.45, 2.041, 6.06], [4.453, 7.971, 3.691], [2.175, 3.581, 5.865], [7.205, 2.09, 1.985], [4.739, 0.034, 0.313], [3.8, 7.651, 5.992], [4.996, 6.457, 8.35], [1.851, 1.212, 3.58], [6.023, 2.062, 2.73], [2.492, 6.718, 0.38], [0.213, 4.93, 2.963], [1.157, 4.113, 6.826], [0.709, 0.74, 2.91], [8.263, 6.857, 6.748], [3.747, 2.884, 3.42], [3.984, 2.539, 0.909], [8.029, 4.636, 8.754], [2.359, 8.244, 0.698], [3.503, 6.596, 8.206], [0.912, 6.416, 8.905], [0.979, 8.52, 0.918], [5.234, 3.209, 3.298], [3.423, 0.175, 0.868], [2.963, 4.128, 3.52], [7.099, 7.289, 4.411], [5.8, 0.756, 2.98], [7.132, 4.544, 4.373], [4.556, 8.734, 6.32], [8.381, 7.047, 2.109], [0.645, 6.873, 7.444], [2.917, 4.085, 8.547], [5.077, 1.915, 5.866], [6.767, 4.979, 2.057], [7.021, 0.629, 8.824], [5.059, 2.44, 0.066], [0.211, 7.392, 0.878], [7.747, 4.37, 2.917], [1.637, 6.524, 5.206], [1.72, 6.803, 6.566], [7.694, 8.059, 3.088], [4.998, 0.603, 5.338], [0.512, 6.392, 3.075], [1.456, 3.906, 8.279], [5.462, 5.117, 0.103], [6.701, 8.751, 2.226], [2.818, 5.969, 1.708], [6.404, 3.596, 7.172], [5.976, 7.441, 1.682], [5.626, 5.777, 5.878], [0.749, 2.058, 0.776], [2.773, 6.382, 4.265], [5.372, 4.645, 2.466], [3.063, 6.943, 6.988], [3.353, 1.459, 1.561], [6.206, 2.815, 5.866], [5.077, 5.773, 3.413], [0.152, 8.415, 4.892], [0.326, 0.778, 1.431], [5.573, 1.108, 8.949], [0.877, 0.532, 7.038]], "H": [[7.127, 2.291, 5.62], [4.629, 0.117, 7.327], [2.729, 0.991, 7.935], [7.599, 1.21, 8.111], [8.073, 5.785, 6.656], [1.315, 5.165, 6.675], [7.917, 0.953, 4.071], [2.19, 7.747, 2.786], [0.146, 0.116, 7.695], [6.429, 8.024, 4.835]]}}, "structure_relaxed_by_dft": {"cubic_cell_side_angstrom": 8.957, "positions_angstrom": {"C": [[4.969, 0.244, 3.949], [0.483, 6.887, 4.493], [8.409, 4.191, 5.143], [1.768, 1.134, 5.092], [6.758, 8.157, 8.414], [1.868, 1.361, 7.529], [1.269, 2.352, 8.529], [8.281, 7.282, 5.288], [0.94, 4.392, 1.714], [3.851, 2.386, 6.105], [8.547, 0.152, 3.741], [4.545, 4.871, 1.254], [4.617, 4.69, 5.362], [5.532, 7.715, 0.186], [7.078, 6.354, 1.632], [0.558, 4.906, 0.144], [5.81, 3.729, 4.674], [1.845, 3.9, 4.501], [7.689, 3.976, 7.525], [2.121, 6.672, 2.878], [3.643, 7.43, 4.64], [7.025, 7.294, 7.386], [3.818, 5.24, 4.159], [5.868, 6.442, 7.059], [3.405, 3.915, 0.995], [6.363, 5.93, 4.504], [7.594, 0.769, 1.317], [3.894, 3.978, 7.661], [0.594, 4.25, 4.229], [6.937, 5.208, 0.589], [3.672, 3.859, 6.246], [8.679, 3.945, 6.458], [4.947, 7.062, 2.695], [0.991, 0.209, 5.681], [2.441, 4.519, 1.97], [8.094, 3.064, 2.26], [5.299, 3.744, 8.187], [2.961, 1.777, 2.903], [0.335, 3.093, 1.621], [2.402, 1.994, 6.134], [4.447, 7.957, 3.651], [2.159, 3.546, 5.907], [7.201, 2.077, 1.979], [4.749, 0.036, 0.318], [3.883, 7.607, 5.96], [5.017, 6.458, 8.344], [1.778, 1.264, 3.603], [6.028, 2.05, 2.716], [2.504, 6.735, 0.372], [0.216, 4.921, 2.958], [1.152, 4.12, 6.84], [0.651, 0.809, 2.941], [8.319, 6.974, 6.748], [3.745, 2.883, 3.355], [3.991, 2.539, 0.968], [8.039, 4.654, 8.724], [2.386, 8.247, 0.722], [3.524, 6.616, 8.197], [0.965, 6.472, 8.914], [1.012, 8.526, 0.979], [5.244, 3.212, 3.269], [3.451, 0.173, 0.891], [2.96, 4.11, 3.526], [7.084, 7.283, 4.406], [5.768, 0.741, 2.928], [7.132, 4.539, 4.359], [4.617, 8.707, 6.294], [8.382, 7.042, 2.123], [0.726, 7.337, 7.399], [2.911, 4.056, 8.559], [5.051, 1.905, 5.852], [6.775, 4.971, 2.042], [7.01, 0.642, 8.801], [5.081, 2.455, 0.111], [0.263, 7.391, 0.929], [7.746, 4.369, 2.916], [1.652, 6.522, 5.212], [1.779, 6.855, 6.507], [7.681, 8.059, 3.093], [5.002, 0.6, 5.307], [0.501, 6.378, 3.081], [1.458, 3.873, 8.275], [5.473, 5.114, 0.102], [6.697, 8.731, 2.204], [2.798, 5.981, 1.713], [6.391, 3.581, 7.163], [5.996, 7.438, 1.664], [5.632, 5.754, 5.874], [0.726, 2.037, 0.768], [2.773, 6.364, 4.261], [5.391, 4.625, 2.462], [3.107, 6.947, 6.964], [3.356, 1.439, 1.586], [6.179, 2.819, 5.85], [5.073, 5.751, 3.403], [0.176, 8.369, 4.831], [0.305, 0.772, 1.452], [5.57, 1.127, 8.953], [0.879, 0.142, 7.151]], "H": [[7.1, 2.276, 5.612], [4.683, 0.076, 7.308], [2.771, 0.96, 7.994], [7.576, 1.262, 8.105], [8.315, 5.894, 6.794], [1.292, 5.187, 6.725], [7.877, 0.931, 4.156], [2.168, 7.751, 2.809], [8.836, 0.44, 7.449], [6.41, 8.004, 4.846]]}}, "run_times": ["melt and quenches on learned NEPs in LAMMPS, and an anneal on PET-MAD-S 1.6, 6 runs (108 to 110 atoms): 7,916 to 8,216 s each on 4 vCPUs (AMD EPYC).", "r²SCAN+rVV10 relaxation in VASP, 6 runs (108 to 110 atoms): 335 to 689 s each on 16 vCPUs (AMD EPYC, Intel Xeon).", "r²SCAN response to a field in VASP, with no result, 3 runs: 43 to 1,177 s each on 16 vCPUs (AMD EPYC, Intel Xeon).", "r²SCAN+rVV10 elastic constants in VASP, 6 runs (108 to 110 atoms): 578 to 2,547 s each on 16 vCPUs (AMD EPYC).", "HSE06 levels in VASP, 4 runs (108 to 110 atoms): 58 to 99 s each on 16 vCPUs (AMD EPYC).", "r²SCAN optical spectrum in VASP, 4 runs (108 to 110 atoms): 314 to 495 s each on 16 vCPUs (AMD EPYC).", "r²SCAN response to a field in VASP (110 atoms): 1,221 s on 16 vCPUs (AMD EPYC).", "r²SCAN+rVV10 force constants in VASP (110 atoms): 467 s on 16 vCPUs (Intel Xeon)."]}